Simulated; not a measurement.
{"formula": "CaPd5Au6", "space_group": "Cmmm", "property": "Mössbauer parameters", "of": {"nucleus": "197Au"}, "method": {"name": "r²SCAN", "program": "dft", "known_error": "Those of linear gold(I) were 11 to 38% too small, and those of square-planar gold(III) up to 1.9 mm/s off, most of all where the measured one is near zero."}, "notes": ["Spin–orbit coupling is left out, which can move the gradients at and beside Au. In our tests it moved some heavy elements' by next to nothing, and Bi's in Bi₂Se₃ by over half."], "values": {"sites": {"Au1": {"isomer_shift_mm_per_s": null, "quadrupole_splitting_mm_per_s": -0.84, "Vzz_1e21_V_per_m2": -7.85, "asymmetry": 0.16, "Vzz_axis": "along b"}, "Au2": {"isomer_shift_mm_per_s": null, "quadrupole_splitting_mm_per_s": 0.98, "Vzz_1e21_V_per_m2": 9.25, "asymmetry": 0.07, "Vzz_axis": "along its bonds to Ca and Pd"}}}, "structure": {"cell": {"a": 4.136, "b": 12.285, "c": 7.984}, "sites": [["Ca", "2a", 0, 0, 0], ["Pd", "2d", 0, 0, 0.5], ["Pd", "4i", 0, 0.3312, 0], ["Pd", "4j", 0, 0.3355, 0.5], ["Au", "4l", 0, 0.5, 0.2605], ["Au", "8n", 0, 0.1696, 0.2573]], "relaxed_in": "r²SCAN", "starting_structure": "a calculated one from the Alexandria database"}, "ground_state": {"method": "r²SCAN", "program": "dft", "energy_above_hull_meV_per_atom": 27, "magnetic_order": "none"}, "notes_on_the_results": {"notes": ["The parameters are for atoms at rest. Velocities are for the γ ray of 77.3 keV. The splitting has the sign of eQVzz, for the ground level's tabulated quadrupole moment Q of +547 mb (Stone, IAEA, INDC(NDS)-0833, 2021). A site's number counts its element's sites in the structure's order.", "At Au1 the isomer shift comes out as +1.49 mm/s.", "At Au2 the isomer shift comes out as +0.86 mm/s.", "By Löwdin's projections in the DFT code, Au1's d orbitals hold 9.72 electrons, and dxy + dx²−y² − (dxz + dyz)/2 − dz² is 0.00, with z along the axis of Vzz; Au2's d orbitals hold 9.72 electrons, and dxy + dx²−y² − (dxz + dyz)/2 − dz² is +0.01, with z along the axis of Vzz. These counts move charge from anions to cations, so they compare only between sites with like neighbours, and to about 0.03 electron. A positive imbalance makes Vzz more positive, but uneven p orbitals, which aren't counted, often outweigh it.", "The isomer shift is against a source in Pt, from the density at the nucleus by a straight line that is fitted to the measured shifts of 12 sites. It misses those by nearly a fifth of their range, so the shift isn't given as a value."]}, "run_times": {"this_property": ["r²SCAN single point with electric field gradients (12 atoms, 960 k-points): 2.2 min on 4 vCPUs (Intel Xeon).", "r²SCAN single point with electric field gradients on a coarser k-mesh as a check (12 atoms, 432 k-points): 1.7 min on 4 vCPUs (Intel Xeon).", "r²SCAN single point (12 atoms, 432 k-points): 60 s on 4 vCPUs (Intel Xeon).", "Together these used 20 vCPU-minutes."]}}